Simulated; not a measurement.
{"subject": "A step of wet etching: the In–N bond of InF₂(H₂O)–NHIn(OH)₂(H₂O), attacked in water by HF, with 3 further water molecules", "context": "The cluster is a free molecule that stands for one site of InN, with no lattice to hold it. A metal starts with at most four neighbours here, fewer than it has in many solids, and so may react far more easily than its film. Its levels include its uptake of water, which is taken to be fast, so they aren't like for like with a nonmetal's. It can take up only the case's own few waters, which it shares with any second metal, so it may still have too few. The etchant is met in dilute HF. Clusters and etchants are crossed systematically, so this needn't be a workable etch, and one step's rate isn't a film's etch rate.", "cluster_smiles": "[OH][In]([OH])(<-[OH2])[NH:2][In:1](<-[OH2])([F])[F]", "etchant_smiles": "[FH:3]", "numbered_atoms": "1 is the centre, 2 leaves it, and 3 or an atom like it attacks. Protons on N, O, S and halogens are free to move, so the names are of the starting forms.", "total_charge": 0, "method": {"search": "A learned potential (OrbMol-v2), with a correction for the solvent that we fitted to DFT, searched at random for the complexes, intermediates and saddles, with protons passing directly or by way of the other molecules. It kept only paths on which the named etchant breaks the named bond, though a water may bind the centre too, and which leave the cluster's other bonds whole. So an attack by another of the molecules, on another bond or on a capping group may be faster. It also left out structures with a further bridge to a metal, which can be much lower. Most of that search ran on a quicker network that we taught to copy the potential, which then refined the lowest. A second search tried more of the waters on each metal, and other ways of sharing them and their protons, at the minima and saddles of the likelier paths, and a third did so again at those that then seemed to decide the barrier. DFT converged those that seemed clearly lower, and ωB97M-V chose among them. B3LYP-D4 binds each of a metal's ligands about 10 kJ/mol more weakly than ωB97M-V. That, and its liking for H₃O⁺, were then allowed for in choosing those forms, the paths and the side wells. All structures are closed shells, so no path by way of radicals, or of the solid's own electrons and holes, was searched.", "structures_and_vibrations": "B3LYP-D4 in PySCF, in a C-PCM continuum of water with SMD's radii (but at least 2 Å for metals), then converged the lowest candidates, followed each saddle downhill to both its ends by relaxations in short steps, and gave the vibrations, by differences of its forces. Its basis is def2-SVP on H to F, and def2-TZVP on heavier atoms without the main groups' f functions, with diffuse functions on N, chalcogens and halogens. Every structure, vibration and energy here is from DFT or beyond. ", "energies": "Final energies are single points by PySCF, in the def2-TZVPD basis with density fitting, in SMD's continuum of water at 25 °C, with SMD18's radii for Br and I and at least 2 Å for each metal. Elements past Kr have def2's scalar-relativistic core potentials, and there is no other relativity, no spin–orbit coupling and no counterpoise correction. The second continuum is C-PCM, with 1.2 times the van der Waals radii (1.32 Å for H, and at least 2.4 Å for metals) and no surface tensions. The values in a vacuum are on the same structures. There most ions with two or more negative charges don't bind their last electrons, which only the basis holds in. CCSD(T) is a composite estimate of its basis limit in a vacuum, with ωB97M-V's solvation energy added: Hartree–Fock in quadruple zeta, MP2's correlation extrapolated from triple and quadruple zeta (both by PySCF), and Psi4's DLPNO-CCSD(T) less its local MP2 in triple zeta, with its normal cut-offs, but for a tight one on pairs and looser ones on triples. The bases are jun-cc-pV(n+d)Z for H, B to F and Al to Cl, cc-pwCVnZ for the d block, and aug-cc-pwCVnZ less its highest diffuse shell for the heavier p block, with core potentials from Cu on. The d block's outer cores and the heavier p block's d shells are correlated, and other cores are frozen. On 14 small reactions of ours, the local approximation was 0.014 eV (0.6% of their mean size) from canonical CCSD(T) on average, and at most 0.04 eV (3%), and bound every complex a little too weakly.", "charges_and_bond_orders": "Charges, Wiberg's bond orders (both in intrinsic atomic orbitals) and frontier levels are ωB97M-V's in SMD. Atoms are numbered by their lines in that point's own structure, and angles are in degrees.", "free_energies": "A free energy adds to each method's energy the zero-point and thermal terms of a rigid rotor and harmonic oscillator, with Grimme's free-rotor entropy for soft modes, at 1 mol/L. Each state is the lowest arrangement that was found for it, with no symmetry number or entropy of conformers, so values are for one bond. Changes of conformer and of hydrogen bonds, the moves of protons away from an intermediate's centre or within the reactants' and products' complexes, and a metal's uptake of water are all taken to be fast.", "barriers_and_rates": "The barrier is the largest rise in free energy along the path, from the separate reactants, their complex, or any intermediate that is reached before that rise's top. B3LYP-D4, with estimated thermal terms, judges which minima off the path are so reached. But where such a minimum seemed deep enough to raise the barrier, and its way in lay within about 30 kJ/mol of that top, ωB97M-V at 25 °C settles it for all methods. Every method's barrier is along the path that is lowest by ωB97M-V, which needn't be its own lowest. Rates are Eyring's, with no tunnelling or recrossing. The continuum is that of pure water at 25 °C at every temperature, which is a rough stand-in for a hot or concentrated bath, and its own entropy is counted in the energy. Bringing molecules together costs a gas's entropy here, so a barrier from the separate reactants probably grows too fast with temperature, by roughly 15 kJ/mol in 100 K, and these rates give no reliable activation energy."}, "known_errors": "These calculations missed their check against measurements, in every method. On 31 measured rates of molecules in water, ωB97M-V's barriers are 13 kJ/mol (17%) off on average, which is over a hundredfold in rate. It orders 49 of 53 clearly different pairs of molecules' rates rightly, but its differences are about as far off as the measured ones are large. Against 19 etch rates of Si, Ge and their compounds, each taken as one site's barrier, it's 27 kJ/mol (30%) off, and orders only 16 of 21 clear pairs rightly, so it doesn't predict selectivities. Its 22 activation energies are 30 kJ/mol (51%) too low on average. No molecule tested an oxidation, fluoride's attack on Si, or any bond of Si or Ge but Si–O, and nothing tested HfO₂, ZrO₂, a low-k film or any III–V compound but AlN. For metals, ωB97M-V's barriers are 15 kJ/mol (29%) too low on average for eight exchanges on dissolved Al and Ga. Against nine etch rates of metals' oxides they are 44 (54%) too low, and order only 8 of 14 clear pairs rightly. In our own tests, three new searches in place of the one, with an earlier and less thorough way of following them up, moved 102 barriers by 4 kJ/mol (6%) on average, 13 of them by over 10, and by at most 26. Converging and vibrating the structures again in a triple-zeta basis on every atom moved 21 smaller cases' barriers by 1.2 kJ/mol (1.4%) on average, and by at most 4. The forces leave out the grid's response. Adding it, on a finer grid, moved 34 structures' free energies by 0.3 kJ/mol on average (0.4% of a typical barrier), and by at most 3.", "separate_reactants": {"about": "The zero of every level is the cluster alone at 1 mol/L, and the etchant together with its waters at 1 mol/L, each in the continuum. The cluster's form has NH₂(In)(In) and OH(In) in place of the named form's NH(In)(In) and OH₂(In), since none was found that is clearly lower by ωB97M-V. Its metal has taken up no more water there, so the other levels include any that it then binds.", "cluster": {"centre": "In6", "centre's_charge": 1.72, "centre's_neighbours": [{"atoms": "In6–N5", "group": "NH₂(In), which leaves", "length_ang": 2.15, "bond_order": 0.51, "charge": -1.01, "hydrogen_bonds_accepted": 0}, {"atoms": "In6–O7", "group": "OH", "length_ang": 2.069, "bond_order": 0.52, "charge": -0.91, "hydrogen_bonds_accepted": 1, "angle_from_the_leaving_atom": 108}, {"atoms": "In6–F8", "group": "F", "length_ang": 2.031, "bond_order": 0.48, "charge": -0.7, "hydrogen_bonds_accepted": 0, "angle_from_the_leaving_atom": 112}, {"atoms": "In6–F9", "group": "F", "length_ang": 2.032, "bond_order": 0.48, "charge": -0.7, "hydrogen_bonds_accepted": 0, "angle_from_the_leaving_atom": 111}], "highest_filled_eV": -10.791, "lowest_empty_eV": -0.163, "imaginary_modes_counted_as_real_per_cm": ["11i"]}, "etchant_with_its_waters": {"molecules": "HF + 3 H₂O", "highest_filled_eV": -11.694}}, "mechanism": "binding first: the metal takes a new group, beside its waters or in place of one, and the bond breaks afterwards", "lowest_path_found": [{"point": "the reactants' complex", "molecules": "In₂H₁₄NO₇F₂⁺ + F⁻", "free_energy_at_25_C_kJ_per_mol": {"ωB97M-V": -72.3, "PBE0-D3(BJ)": -54.2, "r²SCAN-D4": -81.6, "LC-ωPBE-D3(BJ)": -61.0, "ωB97M-V in C-PCM": -90.6}, "energy_without_thermal_terms_by_ωB97M-V_kJ_per_mol": -154.1, "centre": "In6", "centre's_charge": 1.62, "centre's_neighbours": [{"atoms": "In6–N5", "group": "NH₂(In), which leaves", "length_ang": 2.183, "bond_order": 0.45, "charge": -1.01, "hydrogen_bonds_accepted": 0}, {"atoms": "In6–O7", "group": "OH₂", "length_ang": 2.306, "bond_order": 0.26, "charge": -0.71, "hydrogen_bonds_accepted": 0, "angle_from_the_leaving_atom": 90}, {"atoms": "In6–F8", "group": "F", "length_ang": 2.116, "bond_order": 0.37, "charge": -0.68, "hydrogen_bonds_accepted": 1, "angle_from_the_leaving_atom": 90}, {"atoms": "In6–F9", "group": "F", "length_ang": 2.052, "bond_order": 0.46, "charge": -0.71, "hydrogen_bonds_accepted": 0, "angle_from_the_leaving_atom": 173}, {"atoms": "In6–O12", "group": "OH₂", "length_ang": 2.252, "bond_order": 0.3, "charge": -0.77, "hydrogen_bonds_accepted": 0, "angle_from_the_leaving_atom": 95}, {"atoms": "In6–O13", "group": "OH₂", "length_ang": 2.293, "bond_order": 0.27, "charge": -0.76, "hydrogen_bonds_accepted": 0, "angle_from_the_leaving_atom": 87}]}, {"point": "saddle 1", "what": "Between the two ends of its descents, In6–F10 forms.", "unstable_mode_per_cm": "96i", "that_mode_mostly_changes": ["In6–F10"], "free_energy_at_25_C_kJ_per_mol": {"ωB97M-V": -47.8, "PBE0-D3(BJ)": -21.2, "r²SCAN-D4": -55.7, "LC-ωPBE-D3(BJ)": -30.1, "ωB97M-V in C-PCM": -70.4}, "energy_without_thermal_terms_by_ωB97M-V_kJ_per_mol": -127.8, "centre": "In6", "centre's_charge": 1.6, "centre's_neighbours": [{"atoms": "In6–N5", "group": "NH₂(In), which leaves", "length_ang": 2.172, "bond_order": 0.46, "charge": -1.0, "hydrogen_bonds_accepted": 0}, {"atoms": "In6–O7", "group": "OH₂", "length_ang": 2.362, "bond_order": 0.23, "charge": -0.72, "hydrogen_bonds_accepted": 0, "angle_from_the_leaving_atom": 89}, {"atoms": "In6–F8", "group": "F", "length_ang": 2.148, "bond_order": 0.33, "charge": -0.69, "hydrogen_bonds_accepted": 1, "angle_from_the_leaving_atom": 89}, {"atoms": "In6–F9", "group": "F", "length_ang": 2.047, "bond_order": 0.47, "charge": -0.71, "hydrogen_bonds_accepted": 0, "angle_from_the_leaving_atom": 171}, {"atoms": "In6–F10", "group": "F", "length_ang": 2.533, "bond_order": 0.16, "charge": -0.7, "hydrogen_bonds_accepted": 2, "angle_from_the_leaving_atom": 79}, {"atoms": "In6–O12", "group": "OH₂", "length_ang": 2.288, "bond_order": 0.28, "charge": -0.76, "hydrogen_bonds_accepted": 0, "angle_from_the_leaving_atom": 102}, {"atoms": "In6–O13", "group": "OH₂", "length_ang": 2.367, "bond_order": 0.22, "charge": -0.75, "hydrogen_bonds_accepted": 0, "angle_from_the_leaving_atom": 87}]}, {"point": "intermediate 1", "what": "an intermediate with the bond whole, and a new group other than water on the metal", "molecules": "In₂H₁₂NO₆F₃ + H₂O", "free_energy_at_25_C_kJ_per_mol": {"ωB97M-V": -86.2, "PBE0-D3(BJ)": -66.6, "r²SCAN-D4": -93.6, "LC-ωPBE-D3(BJ)": -75.0, "ωB97M-V in C-PCM": -107.8}, "energy_without_thermal_terms_by_ωB97M-V_kJ_per_mol": -159.4, "centre": "In6", "centre's_charge": 1.62, "centre's_neighbours": [{"atoms": "In6–N5", "group": "NH₂(In), which leaves", "length_ang": 2.194, "bond_order": 0.44, "charge": -1.01, "hydrogen_bonds_accepted": 0}, {"atoms": "In6–O7", "group": "OH₂", "length_ang": 2.325, "bond_order": 0.24, "charge": -0.72, "hydrogen_bonds_accepted": 0, "angle_from_the_leaving_atom": 88}, {"atoms": "In6–F8", "group": "F", "length_ang": 2.132, "bond_order": 0.34, "charge": -0.68, "hydrogen_bonds_accepted": 1, "angle_from_the_leaving_atom": 88}, {"atoms": "In6–F9", "group": "F", "length_ang": 2.119, "bond_order": 0.36, "charge": -0.69, "hydrogen_bonds_accepted": 1, "angle_from_the_leaving_atom": 90}, {"atoms": "In6–F10", "group": "F", "length_ang": 2.062, "bond_order": 0.45, "charge": -0.72, "hydrogen_bonds_accepted": 0, "angle_from_the_leaving_atom": 170}, {"atoms": "In6–O12", "group": "OH₂", "length_ang": 2.249, "bond_order": 0.3, "charge": -0.75, "hydrogen_bonds_accepted": 0, "angle_from_the_leaving_atom": 100}]}, {"point": "saddle 2", "what": "Between the two ends of its descents, In6–N5 breaks, H20 moves from O7 to N5 and H25 moves from O12 to O3.", "unstable_mode_per_cm": "154i", "that_mode_mostly_changes": ["N5–In6", "N5–H20"], "free_energy_at_25_C_kJ_per_mol": {"ωB97M-V": -9.3, "PBE0-D3(BJ)": 3.9, "r²SCAN-D4": -23.3, "LC-ωPBE-D3(BJ)": 3.1, "ωB97M-V in C-PCM": -27.7}, "energy_without_thermal_terms_by_ωB97M-V_kJ_per_mol": -82.9, "centre": "In6", "centre's_charge": 1.65, "centre's_neighbours": [{"atoms": "In6–N5", "group": "NH₂(In), which leaves", "length_ang": 3.01, "bond_order": 0.11, "charge": -1.01, "hydrogen_bonds_accepted": 1}, {"atoms": "In6–O7", "group": "OH₂", "length_ang": 2.244, "bond_order": 0.28, "charge": -0.73, "hydrogen_bonds_accepted": 0, "angle_from_the_leaving_atom": 60}, {"atoms": "In6–F8", "group": "F", "length_ang": 2.049, "bond_order": 0.46, "charge": -0.72, "hydrogen_bonds_accepted": 0, "angle_from_the_leaving_atom": 154}, {"atoms": "In6–F9", "group": "F", "length_ang": 2.096, "bond_order": 0.37, "charge": -0.67, "hydrogen_bonds_accepted": 1, "angle_from_the_leaving_atom": 79}, {"atoms": "In6–F10", "group": "F", "length_ang": 2.084, "bond_order": 0.39, "charge": -0.67, "hydrogen_bonds_accepted": 1, "angle_from_the_leaving_atom": 77}, {"atoms": "In6–O12", "group": "OH", "length_ang": 2.1, "bond_order": 0.48, "charge": -0.9, "hydrogen_bonds_accepted": 1, "angle_from_the_leaving_atom": 101}], "other_changing_bonds": [{"atoms": "O3–H25", "length_ang": 1.057, "bond_order": 0.6}, {"atoms": "N5–H20", "length_ang": 1.777, "bond_order": 0.11}, {"atoms": "O12–H25", "length_ang": 1.439, "bond_order": 0.24}]}, {"point": "the products' complex", "molecules": "InH₆O₃F₃ + InH₈NO₄", "free_energy_at_25_C_kJ_per_mol": {"ωB97M-V": -91.9, "PBE0-D3(BJ)": -71.7, "r²SCAN-D4": -104.1, "LC-ωPBE-D3(BJ)": -83.2, "ωB97M-V in C-PCM": -119.4}, "energy_without_thermal_terms_by_ωB97M-V_kJ_per_mol": -159.2, "centre": "In6", "centre's_charge": 1.66, "centre's_neighbours": [{"atoms": "In6–N5", "group": "NH₃(In), which leaves", "length_ang": 6.057, "bond_order": 0, "charge": -0.81, "hydrogen_bonds_accepted": 0}, {"atoms": "In6–O3", "group": "OH₂", "length_ang": 2.304, "bond_order": 0.25, "charge": -0.71, "hydrogen_bonds_accepted": 0}, {"atoms": "In6–O7", "group": "OH₂", "length_ang": 2.21, "bond_order": 0.32, "charge": -0.76, "hydrogen_bonds_accepted": 0}, {"atoms": "In6–F8", "group": "F", "length_ang": 2.067, "bond_order": 0.43, "charge": -0.73, "hydrogen_bonds_accepted": 0}, {"atoms": "In6–F9", "group": "F", "length_ang": 2.097, "bond_order": 0.36, "charge": -0.67, "hydrogen_bonds_accepted": 1}, {"atoms": "In6–F10", "group": "F", "length_ang": 2.068, "bond_order": 0.44, "charge": -0.73, "hydrogen_bonds_accepted": 0}, {"atoms": "In6–O12", "group": "OH₂", "length_ang": 2.209, "bond_order": 0.32, "charge": -0.76, "hydrogen_bonds_accepted": 0}]}], "barrier": {"at_25_C_kJ_per_mol": {"ωB97M-V": 76.9, "PBE0-D3(BJ)": 70.6, "r²SCAN-D4": 70.3, "LC-ωPBE-D3(BJ)": 78.1, "ωB97M-V in C-PCM": 80.0}, "range_over_the_methods_kJ_per_mol": 9.7, "that_range_as_percent_of_ωB97M-V's_barrier": 13, "by_ωB97M-V_it_runs": "from intermediate 1 to saddle 2", "its_parts_by_ωB97M-V_kJ_per_mol": {"energy_in_a_vacuum": 64.9, "the_continuum": 11.5, "zero_point_energy": -2.8, "thermal_enthalpy": -3.4, "minus_T_times_entropy": 6.7}, "the_same_rise_by_the_structures'_B3LYP-D4_kJ_per_mol": 75.0}, "rates": [{"celsius": 25, "barrier_by_ωB97M-V_kJ_per_mol": 76.9, "log10_of_the_rate_per_second_with_1_mol_per_L_of_etchant": {"ωB97M-V": -0.7, "PBE0-D3(BJ)": 0.4, "r²SCAN-D4": 0.5, "LC-ωPBE-D3(BJ)": -0.9, "ωB97M-V in C-PCM": -1.2}}, {"celsius": 80, "barrier_by_ωB97M-V_kJ_per_mol": 78.1, "log10_of_the_rate_per_second_with_1_mol_per_L_of_etchant": {"ωB97M-V": 1.3, "PBE0-D3(BJ)": 2.3, "r²SCAN-D4": 2.3, "LC-ωPBE-D3(BJ)": 1.1, "ωB97M-V in C-PCM": 0.9}}], "net_reaction": {"about": "That bond's reaction with the neutral reagent, between separate molecules in the continuum with no explicit water, each at 1 mol/L but for water, which is pure. The form of [OH][In]([OH])(<-[OH2])[NH][In](<-[OH2])([F])[F] that is used has NH₂(In)(In) and OH(In) in place of the named form's NH(In)(In) and OH₂(In), since none was found that is clearly lower by ωB97M-V. The form of [NH2][In]([OH])([OH])<-[OH2] that is used has NH₃(In) and OH(In) in place of the named form's NH₂(In) and OH₂(In), since none was found that is clearly lower by ωB97M-V. Against eight measured equilibria, ωB97M-V's net reactions are 28 kJ/mol (109%) too favourable for the four in which HF replaces a borate's OH, and 6 (47%) off on average for the rest. Against the NBS tables (Wagman et al., J. Phys. Chem. Ref. Data 11, Suppl. 2, 1982), ωB97M-V in SMD hydrates a lone HF 14 kJ/mol (43%) too weakly, and a water 4 kJ/mol (16%) too strongly, which by itself makes the side with HF too high.", "smiles": "F + [OH][In]([OH])(<-[OH2])[NH][In](<-[OH2])([F])[F] >> [NH2][In]([OH])([OH])<-[OH2] + [OH2]->[In]([F])([F])[F]", "free_energy_at_25_C_kJ_per_mol": {"ωB97M-V": -22.2, "PBE0-D3(BJ)": -13.8, "r²SCAN-D4": -21.6, "LC-ωPBE-D3(BJ)": -21.9, "CCSD(T)": -20.2, "ωB97M-V in C-PCM": -13.7}, "energy_without_thermal_terms_by_ωB97M-V_kJ_per_mol": -3.7}, "starts_in_the_search": 10463, "series": ["MF₂(H₂O)–NHM(OH)₂(H₂O), in which what changes is the element M", "InF₂(H₂O)–NHIn(OH)₂(H₂O) with each etchant"], "structures_ang": {"the separate cluster": ["O 0.804 2.927 0.760", "In -0.358 1.436 -0.021", "O -2.125 1.765 -0.997", "O 0.964 0.552 -1.537", "N -0.626 -0.215 1.356", "In 0.046 -2.155 0.717", "O 1.174 -1.918 -1.001", "F -1.500 -3.438 0.417", "F 1.169 -3.042 2.159", "H 0.488 3.785 0.436", "H -2.077 2.602 -1.483", "H -1.624 -0.281 1.587", "H 1.851 0.950 -1.537", "H -0.151 0.016 2.237", "H 0.877 -2.516 -1.705", "H 1.088 -0.467 -1.388"], "the reactants' complex": ["O 3.272 -2.233 -0.394", "In 1.591 -1.081 -0.594", "O 2.797 0.926 -0.632", "O -0.003 -2.721 -0.596", "N 0.499 -0.184 1.045", "In -0.858 1.413 0.432", "O -0.680 2.363 2.525", "F 0.777 2.538 -0.303", "F -2.197 2.932 0.104", "F -2.322 -1.699 -0.661", "O 0.913 -0.494 -2.482", "O -1.302 0.537 -1.594", "O -2.559 0.056 1.154", "H 3.013 -3.142 -0.174", "H -0.442 0.226 -2.038", "H -0.946 -2.341 -0.633", "H 0.074 -3.327 -1.349", "H -0.028 -0.901 1.552", "H -0.628 1.727 3.259", "H -1.418 2.956 2.747", "H 1.172 0.198 1.717", "H 1.532 0.141 -2.874", "H 2.108 1.640 -0.507", "H -1.780 -0.316 -1.404", "H 3.424 1.025 0.102", "H -2.575 -0.717 0.498", "H -3.431 0.478 1.101"], "saddle 1": ["O 3.173 -2.562 -0.339", "In 1.610 -1.267 -0.563", "O 2.738 0.793 -0.504", "O -0.219 -2.683 -0.727", "N 0.416 -0.403 1.014", "In -1.007 1.062 0.276", "O -0.637 2.349 2.222", "F 0.648 2.318 -0.271", "F -2.524 2.362 -0.174", "F -2.186 -1.090 -0.354", "O 1.143 -0.713 -2.521", "O -1.013 0.628 -1.970", "O -2.555 0.155 1.819", "H 3.189 -2.892 0.573", "H -0.154 0.162 -2.260", "H -1.051 -2.118 -0.616", "H -0.295 -3.110 -1.595", "H -0.079 -1.135 1.529", "H -1.441 2.666 2.665", "H -0.134 3.148 1.994", "H 1.024 0.062 1.694", "H 1.845 -0.157 -2.890", "H 2.006 1.473 -0.412", "H -1.674 -0.091 -1.949", "H 3.306 0.907 0.275", "H -2.771 -0.555 1.166", "H -3.359 0.689 1.916"], "intermediate 1": ["O 3.781 0.868 -0.066", "In 1.798 0.440 -0.368", "O 0.902 0.702 -2.241", "O 2.142 -1.781 -0.940", "N 0.390 -0.339 1.069", "In -1.424 -1.242 0.228", "O -1.678 -2.371 2.245", "F -0.184 -2.795 -0.543", "F -2.560 0.424 0.877", "F -3.128 -2.291 -0.272", "O -1.370 2.733 0.526", "O -1.389 -0.356 -1.838", "O 1.246 2.602 0.152", "H 4.300 0.051 -0.121", "H 0.836 1.645 -2.455", "H 1.264 -2.262 -0.852", "H 2.423 -1.896 -1.862", "H 0.860 -1.048 1.640", "H -2.589 -2.670 2.406", "H -1.431 -1.857 3.032", "H 0.119 0.407 1.715", "H -1.816 3.161 -0.220", "H -1.828 1.856 0.641", "H -2.090 0.301 -1.970", "H -0.499 0.120 -2.052", "H 0.255 2.672 0.307", "H 1.671 2.927 0.961"], "saddle 2": ["O 3.335 1.782 0.308", "In 1.491 0.892 0.217", "O 1.227 0.099 -1.798", "O 2.466 -1.132 0.682", "N -0.036 0.438 1.599", "In -1.270 -1.922 0.198", "O -1.692 -1.574 2.375", "F -2.487 -3.568 0.100", "F 0.501 -2.784 0.916", "F -2.617 -0.380 -0.189", "O -1.976 1.872 -1.372", "O -0.486 -1.714 -1.739", "O 0.421 2.723 -0.673", "H 3.255 2.717 0.064", "H 0.941 0.773 -2.435", "H 1.761 -1.840 0.759", "H 3.094 -1.440 0.010", "H 0.427 0.461 2.515", "H -2.606 -1.291 2.549", "H -1.134 -0.740 2.350", "H -0.679 1.235 1.601", "H -2.204 1.009 -0.938", "H -2.002 1.694 -2.324", "H -0.032 -2.532 -1.994", "H 0.499 -0.666 -1.810", "H 0.314 3.447 -0.036", "H -0.510 2.440 -0.936"], "the products' complex": ["O 3.617 1.404 1.383", "In 1.621 1.035 0.996", "O -1.848 -3.299 -2.076", "O 0.540 2.022 -0.517", "N 0.971 2.639 2.489", "In -1.820 -1.107 -1.365", "O -1.028 -1.911 0.535", "F -3.733 -1.440 -0.657", "F 0.180 -1.119 -1.996", "F -2.459 -0.474 -3.227", "O 0.558 -0.516 1.920", "O -1.743 0.950 -0.563", "O 2.202 -0.606 -0.524", "H 4.169 0.787 0.880", "H -1.212 -3.484 -2.788", "H -2.353 1.550 -1.020", "H -0.802 1.407 -0.576", "H 1.303 2.444 3.438", "H -1.737 -2.193 1.134", "H -0.048 2.723 2.537", "H 1.337 3.558 2.225", "H -0.388 -1.309 1.100", "H 0.090 -0.202 2.709", "H 0.952 1.861 -1.380", "H -2.712 -3.580 -2.424", "H 2.919 -0.319 -1.112", "H 1.423 -0.819 -1.121"]}, "run_times": ["search by a learned potential (OrbMol-v2) plus a model of solvation (27 atoms): 716 s on 32 vCPUs (Intel Xeon).", "convergence of saddles, with the descents to their ends, by B3LYP-D4 in C-PCM water, in PySCF, 3 runs (27 atoms): 615 to 1,040 s each on 16 vCPUs (AMD EPYC, Intel Xeon).", "relaxation of the lowest candidates by B3LYP-D4 in C-PCM water, in PySCF, 5 runs (27 atoms): 402 to 662 s each on 16 vCPUs (AMD EPYC, Intel Xeon).", "search by a learned potential (OrbMol-v2) plus a model of solvation, 10 runs (11 to 27 atoms): 42 to 1,104 s each on 16 vCPUs (AMD EPYC, Intel Xeon).", "vibrations by B3LYP-D4 in C-PCM water, in PySCF, 6 runs (27 atoms): 578 to 820 s each on 32 vCPUs (AMD EPYC, Intel Xeon).", "def2-TZVPD single points in PySCF, in four functionals in SMD water, and in ωB97M-V also in C-PCM and a vacuum, 8 runs (27 atoms): 686 to 945 s each on 8 vCPUs (AMD EPYC, Intel Xeon).", "relaxation of the lowest candidates by B3LYP-D4 in C-PCM water, in PySCF (16 atoms): 458 s on 8 vCPUs (AMD EPYC).", "vibrations by B3LYP-D4 in C-PCM water, in PySCF (16 atoms): 270 s on 16 vCPUs (AMD EPYC).", "relaxation of the lowest candidates by B3LYP-D4 in C-PCM water, in PySCF, 8 runs (2 to 11 atoms): 12 to 146 s each on 4 vCPUs (AMD EPYC, Intel Xeon).", "vibrations by B3LYP-D4 in C-PCM water, in PySCF, 5 runs (2 to 11 atoms): 7 to 174 s each on 4 vCPUs (AMD EPYC, Intel Xeon).", "def2-TZVPD single points in PySCF, in four functionals in SMD water, and in ωB97M-V also in C-PCM and a vacuum, 6 runs (2 to 16 atoms): 11 to 333 s each on 4 vCPUs (AMD EPYC, Intel Xeon).", "search by a learned potential (OrbMol-v2) plus a model of solvation, 2 runs (2 to 7 atoms): 11 to 128 s each on 4 vCPUs (AMD EPYC)."]}